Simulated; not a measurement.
{"material": "amorphous La₅₈Zr₄₂ oxide", "nominal_atomic_percent": {"La": 21.4, "O": 63.1, "Zr": 15.5}, "how_its_cells_were_made": "The learned potential PET-MAD-S 1.6 cooled 6 melts of about 102 atoms (starting temperature 4000 to 4500 K) at 87 to 99 K/ps, with its pressure corrected to DFT's, to 45% of their starting temperature, and then to 300 K in a few ps. VASP, in r²SCAN+rVV10 without spin, then relaxed each glass's atoms and volume at 0 K. Springs kept the hot anions from pairing. So fast a quench leaves more disorder than a real glass has, and the composition may really crystallise or unmix.", "cell": "Number 5 of 6. One cell's values scatter about the glass's.", "atoms_in_the_cell": {"La": 22, "O": 65, "Zr": 16}, "structure": {"method": "A learned potential's quench, last relaxed in r²SCAN+rVV10 by our DFT code.", "cubic_cell_side_angstrom": 11.57, "positions_angstrom": {"La": [[0.4, 4.9, 4.12], [4.89, 11.11, 2.35], [8.04, 7.81, 9.94], [9.2, 5.66, 1.3], [1.39, 11.56, 0.22], [0.13, 7.93, 9.95], [11.41, 4.87, 7.78], [3.73, 4.57, 6.35], [6.73, 8.35, 2.02], [3.55, 6.49, 10.03], [0.59, 10.29, 3.92], [7.6, 0.26, 0.16], [8.3, 10.62, 4.42], [5.69, 7.85, 6.48], [7.4, 10.89, 7.94], [5.96, 2.14, 5.56], [3.91, 11.08, 5.66], [1.39, 4.14, 0.57], [10.56, 0.28, 8.56], [4.12, 1.79, 8.95], [4.67, 5.31, 2.72], [7.41, 4.4, 8.15]], "O": [[10.0, 7.6, 11.51], [8.23, 3.51, 6.17], [0.45, 10.41, 9.93], [10.26, 0.79, 3.93], [9.42, 9.63, 8.4], [3.65, 1.77, 6.63], [1.35, 5.91, 6.06], [0.95, 0.53, 2.43], [4.39, 4.98, 0.23], [5.51, 3.37, 7.6], [0.47, 9.26, 1.3], [8.22, 9.59, 11.47], [5.33, 9.84, 0.3], [1.25, 0.52, 7.77], [4.36, 7.61, 2.17], [9.99, 6.91, 8.47], [8.95, 1.08, 10.01], [11.29, 3.04, 5.91], [6.14, 6.01, 9.49], [6.31, 11.43, 6.02], [1.63, 6.68, 11.52], [3.97, 10.86, 7.98], [0.88, 8.91, 7.67], [5.69, 2.97, 10.57], [9.15, 8.89, 2.74], [10.46, 9.55, 5.44], [11.5, 1.93, 0.07], [6.07, 1.67, 1.56], [5.46, 9.14, 4.29], [3.43, 3.37, 2.17], [6.82, 4.42, 1.52], [1.52, 8.06, 3.72], [0.55, 3.07, 2.58], [11.08, 6.33, 2.41], [6.16, 9.01, 8.81], [3.33, 0.96, 1.37], [2.86, 2.67, 10.83], [3.87, 6.52, 7.65], [7.18, 10.73, 2.41], [3.29, 8.76, 6.04], [1.42, 6.37, 8.78], [4.32, 1.24, 3.97], [9.77, 6.27, 5.7], [5.99, 0.15, 9.72], [7.54, 6.48, 3.34], [6.89, 5.91, 6.4], [2.3, 3.33, 4.78], [9.2, 3.9, 3.62], [1.74, 0.64, 4.94], [3.1, 11.34, 10.25], [7.25, 6.75, 0.31], [7.89, 8.86, 6.29], [9.15, 0.71, 6.65], [6.29, 3.91, 4.07], [10.8, 4.57, 11.47], [2.0, 3.61, 7.7], [2.08, 5.62, 2.53], [8.26, 4.28, 10.48], [10.08, 11.4, 1.15], [10.54, 2.98, 8.84], [4.21, 6.41, 4.81], [3.03, 10.21, 3.52], [8.94, 2.39, 1.21], [7.77, 1.52, 4.17], [3.11, 8.72, 9.52]], "Zr": [[9.51, 2.16, 5.32], [8.13, 5.36, 4.86], [4.8, 10.08, 9.99], [2.45, 1.83, 3.26], [1.12, 7.29, 1.86], [9.92, 9.39, 1.07], [1.59, 2.08, 6.41], [9.73, 8.27, 6.73], [2.13, 7.42, 7.06], [9.86, 2.92, 10.69], [7.42, 2.85, 2.63], [2.08, 10.38, 8.62], [10.72, 1.58, 2.08], [4.37, 2.6, 0.58], [3.59, 8.23, 3.92], [6.37, 4.87, 11.16]]}}, "density": {"method": "The volume that VASP's r²SCAN+rVV10 gave after the learned potential's quench.", "known_error": "It was 4% from the measured density (root mean square) in 45 oxide glasses and dense films.", "g_per_cm3": 5.96}, "thermal_conductivity": {"method": "Calculated by the harmonic theory of Allen and Feldman, in r²SCAN+rVV10 without spin, by our plane-wave PAW DFT code. That relaxed the cell's atoms again at its volume, to 0.003 eV/Å, and found its force constants by perturbation theory, at 500 eV and Γ. They were interpolated to 4×4×4 wavevectors, with the long-ranged forces of the Born charges. A mode's diffusivity sums its couplings to the others by the heat flux, and we gave that sum's delta function a Gaussian's standard deviation of 0.89 meV, which is four spacings of the lower half of the modes. The modes have Bose–Einstein statistics, and the structure is frozen at every temperature. Anharmonicity, the long free paths of sound waves, any electrons' heat and a film's interfaces are left out.", "known_error": "It usually reads low, and it failed its check on films. For about 55 bulk oxide glasses at room temperature, it gave a median 0.8 of the measured value, and 0.65 to 1.1 for eight in ten. About a quarter of those were measured as diffusivities, which we multiplied by our own heat capacities. For 19 oxide and nitride films the median was 0.8 too, but that range was 0.5 to 1.6, and it predicted the changes between one laboratory's films no better than assuming none. In–Zn and In–Ga–Zn oxides read 0.45 to 0.75, and no oxide of Hf or Zr could be checked. Other temperatures are nearly unchecked, and the cold values can be much lower still, as Si₃N₄'s was at 100 K.", "at_300_k_w_per_m_k": 0.762, "along_x_y_and_z_at_300_k_w_per_m_k": [0.732, 0.764, 0.789], "by_temperature_w_per_m_k": {"100 K": 0.413, "150 K": 0.555, "200 K": 0.653, "250 K": 0.718, "300 K": 0.762, "400 K": 0.814, "500 K": 0.842, "600 K": 0.858}}, "dielectric_response": {"method": "Perturbation theory in r²SCAN+rVV10 by our DFT code, on a shifted 2×2×2 mesh, with the ions' part from the harmonic modes at Γ. One soft mode can dominate that part in a cell.", "known_error": "These weren't themselves checked against measurements. In 356 oxide cells both constants were a median 2% above those of a method in VASP, whose static constant erred by about 25% against measured oxides. That one was 1.6 to 1.8 times too high for five of nine films with much La or Zr, and only 0.4 to 0.6 of the four highest measured constants, those of Nb₂O₅, SrTa₂O₆, LaLuO₃ and a bismuth borate.", "electronic_dielectric_constant": 4.4, "static_dielectric_constant": 25.0, "mean_born_charges_e": {"La": 4.2, "O": -2.63, "Zr": 4.9}}, "run_times": ["r²SCAN+rVV10 relaxation, perturbation theory with a field and Allen–Feldman sums in our DFT code (103 atoms): 1,142 s on 16 vCPUs (AMD EPYC)."]}